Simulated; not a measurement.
{"formula": "Cu2GaAlO4", "space_group": "P-3m1", "property": "point defect", "of": {"defect": "Mg on Cu's site"}, "method": {"name": "r²SCAN supercell at one k-point, searched from several starting structures in PBEsol, corrected for its size, and set against HSE06's band edges", "program": "VASP 6.6.1, with our DFT code for the band edges and the permittivity, and pydefect 0.10.1 for the correction"}, "notes": ["Charges from +1 to −1 were calculated, in a supercell of 96 atoms whose images lie 10.1 Å apart. There, at one mean-value k-point, away from Γ, VASP relaxed eight defect structures with PBEsol, and then, with r²SCAN, the best at each charge that the defect held. A relaxation stops, often at its first step in the second functional, once it is predicted to gain under 4 meV more in the first or 8 meV in the second, and that gain is counted. One that runs out of steps may have up to 50 meV left. The size correction (after Kumagai and Oba) uses a static permittivity of 6.8 to 10.7 by axis.", "O₂ is taken as no richer than at 1000 K and 1 bar, and all else is at 0 K.", "The remaining notes are on the crystal's structure and ground state.", "r²SCAN binds monovalent Cu in oxides too weakly against divalent Cu and the metal, by about 0.1 eV for each Cu atom in our test against measurement. So it makes Cu₂O unstable against CuO and Cu, though the real one is stable.", "r²SCAN puts Cu's and Ag's filled d levels too high, so such a compound's gap is typically 0.8 to 1.5 eV too narrow, and can close."], "caution": "Some of these results are doubtful; see the notes after them.", "values": {"host_band_gap_eV": 2.89, "stable_charges": [1, 0], "transition_levels": [{"charges": "+1/0", "above_valence_band_eV": 2.45, "below_conduction_band_eV": 0.44}], "formation_energy_with_fermi_level_at_valence_band_top_eV": {"+1": 1.47, "0": 3.92, "-1": 7.47}, "formation_energy_with_fermi_level_in_mid_gap_eV": 2.91, "growth_for_these_energies": {"favours_the_defect": "most", "chemical_potentials_from_elements_at_0_K_eV": {"Mg": -4.69, "Cu": 0.0}, "in_equilibrium_with": ["the phases into which the crystal would decompose, in its place", "elemental Cu", "solid CuAlO₂ from the Materials Project", "solid CuGaO₂ from the Materials Project", "solid MgGaAlO₄ from OQMD"]}, "unpaired_electrons": {"+1": 0, "0": 1}, "capture_of_a_carrier": {"charge_before": 0, "captures": "hole", "zero_phonon_line_eV": 2.45, "relaxation_energy_eV": 0.26, "mean_phonon_energy_meV": 83, "huang_rhys_factor": 3.1, "classical_barrier_to_nonradiative_capture_eV": 4.72, "emission_peak_if_radiative_eV": 2.2, "emission_width_at_300_K_eV": 0.36}}, "structure": {"cell": {"a": 2.905, "c": 11.375}, "sites": [["Cu", "2d", "1/3", "2/3", 0.2534], ["Ga", "1a", 0, 0, 0], ["Al", "1b", 0, 0, 0.5], ["O", "2d", "1/3", "2/3", 0.0905], ["O", "2d", "1/3", "2/3", 0.4167]], "relaxed_in": "r²SCAN", "starting_structure": "a calculated one from the Open Quantum Materials Database"}, "ground_state": {"method": "r²SCAN", "program": "our DFT code", "energy_above_hull_meV_per_atom": 10, "magnetic_order": "none"}, "notes_on_the_results": {"notes": ["Aligned by the mean electrostatic potential, HSE06's valence-band top lies 0.84 eV below r²SCAN's, and its conduction-band bottom 0.31 eV above r²SCAN's, whose gap is 1.74 eV with the supercell's settings. Unless it is said below, a deep level stays put while those edges move, so its depth changes by that edge's shift.", "At a charge of +1, it has 2 O at 1.89 Å, where Cu had 2 O at 1.86 Å. At a charge of 0, with one unpaired electron and 50% of the atoms' spin on one Mg, six Cu and one O, it has 2 O at 1.91 Å, where Cu had 2 O at 1.86 Å.", "These energies put the crystal 10 meV per atom above its competing phases of other formulas, which is within the functional's error, so it is taken as level with them, which narrows the chemical potentials' range or fixes them.", "At a charge of 0 the defect can capture a hole from the valence-band top, which frees 2.45 eV. The atoms then move, by 0.8 amu^½ Å in mass-weighted distance, and give 0.26 eV to phonons, so the emission peaks at 2.20 eV. Of that relaxation, 0.15 eV is the correction for the cell's size, mostly for the ions' polarisation beyond it. The motion and its forces are only those within the cell. By the forces that set off that motion, the phonons' mean energy is 83 meV, and so the Huang–Rhys factor is 3.1. That makes the band 0.34 eV wide at half its height in the cold, and 0.36 eV at 300 K. The two states' parabolas cross 4.7 eV up, which is the classical barrier to capture without light. Any error in HSE06's gap passes into these energies. Stiff modes rule the phonons' mean energy, so the Huang–Rhys factor is a lower bound. In our tests in GaN, this method's emission peaks were 0.15 to 0.9 eV too low.", "At a charge of −1 the extra electrons spread widely from each of the search's usual starting structures that settled in PBEsol, whose conduction band lies too low. So three distorted starting structures were relaxed again at a k-point where that band lies 0.70 eV higher. None gave a settled structure with those electrons localised in the gap. A DX centre isn't ruled out.", "At a charge of −1, where it isn't stable, the last carriers may be the band's own, which only so small a cell holds near the defect. Only the nearest neighbours are listed, so longer bonds may be left out. HSE06 often makes so wide a gap too narrow, by a few tenths of an eV or, in the widest, by over 2 eV, so levels may lie further from one edge or both than is given, and one just inside the true gap may be missed. The edges' error also passes into the formation energies of charged states, and of those with a shallow or localised carrier."], "on_the_method": {"known_error": "Twenty donors' levels were 0.15 eV from measured ones on average, but the seven deeper than 0.1 eV were 0.4 off and the worst 1.4; formation energies were 0.5 eV off for Schottky and Frenkel pairs, nearly all in halides, and a like calculation of neutral oxygen vacancies was 0.8 eV off."}}, "run_times": {"this_property": ["Our DFT code, r²SCAN single point (8 atoms, 128 k-points): 5 s on 4 vCPUs (AMD EPYC).", "Our DFT code, HSE06 single point with band energies (8 atoms, 128 k-points, bands at 3 k-points): 24 s on 16 vCPUs (AMD EPYC).", "Our DFT code, r²SCAN single point with band energies (8 atoms, 300 k-points, bands at 4 k-points): 7 s on 4 vCPUs (AMD EPYC).", "Our DFT code, r²SCAN DFPT Γ-point phonons, permittivity and Born charges with their ground state (8 atoms, 225 k-points, further k-points of its own for the field's response): 20 s on 16 vCPUs (AMD EPYC).", "pydefect, finite-size charge corrections, 10 runs: 2 to 3 s each on 4 vCPUs (AMD EPYC), summing to 29 s.", "Its runs, timed or not, include those on the perfect crystal, and any on an element, but not those behind its hull of competing phases."]}}